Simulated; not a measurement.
{"formula": "MnCoGe", "space_group": "P-62m", "property": "plasma frequency and Fermi velocity", "method": {"name": "r²SCAN", "program": "The DFT code and BoltzTraP2 26.3.1", "known_error": "In our tests on 28 metals, its plasma frequencies missed the measured ones by 13% in the median and were mostly too high, most of all in the magnets Fe and FeSn, at 1.7 and 2.6 times the measured."}, "notes": ["BoltzTraP2 interpolated the bands from 168 irreducible k-points. The sums over the Fermi surface are at 300 K, without spin–orbit coupling. The plasma frequency is Drude's, unscreened. All electrons are taken to have one mean free path λ, which isn't calculated. Correlations that make electrons heavier are left out.", "These are the figures of the magnetic order that is given, and can change much with that order.", "The remaining notes are on the crystal's structure and ground state.", "r²SCAN puts the magnetic metals Cr, Fe and Co too low in energy beside many of their compounds, so one that has been made can seem unstable, most of all where that element is among its competing phases.", "r²SCAN can give a metal moments that are too large, or that the real one lacks, and can choose the wrong order.", "r²SCAN's large moments on Mn made several metals' volumes over 5% too large in our tests."], "caution": "The crystal's structure or ground state is in some doubt; see the notes after the results.", "values": {"plasma_frequency_eV": 3.22, "rms_fermi_velocity_1e5_m_per_s": 3.36, "resistivity_times_mean_free_path_1e-16_ohm_m2": 19.3, "lowest_plasma_frequency_eV": 3.01, "highest_plasma_frequency_eV": 3.59, "resistivity_times_mean_free_path_along_best_axis_1e-16_ohm_m2": 16.9, "resistivity_times_mean_free_path_along_worst_axis_1e-16_ohm_m2": 20.8, "spin_polarisation_of_current_percent": 84}, "structure": {"cell": {"a": 6.737, "c": 2.899}, "sites": [["Mn", "3f", 0.3791, 0, 0], ["Co", "1a", 0, 0, 0], ["Co", "2d", "1/3", "2/3", 0.5], ["Ge", "3g", 0.7103, 0, 0.5]], "relaxed_in": "r²SCAN", "starting_structure": "a calculated one from the Alexandria database"}, "ground_state": {"method": "r²SCAN", "program": "dft", "energy_above_hull_meV_per_atom": 83, "magnetic_order": "ferromagnetic"}, "notes_on_the_results": {"notes": ["The plasma frequency is 3.01 eV in the ab plane and 3.59 along c, with a root mean square of 3.22.", "The resistivity times λ is 20.8 × 10⁻¹⁶ Ω m² in the ab plane and 16.9 along c, with a harmonic mean of 19.3.", "The mean plasma frequency is 3.08 eV for the majority spin and 0.92 eV for the minority spin, which add in squares. In these sums the two spins have 0.22 and 0.22 states per eV and atom, with root-mean-square velocities of 4.60 and 1.35 × 10⁵ m/s. With one relaxation time, the current's spin polarisation is 84%, in favour of the majority spin.", "The remaining notes are on the crystal's structure and ground state.", "The crystal lies 83 meV per atom above another structure of this formula, one built by analogy with a form of MnRhGe, in space group Ima2.", "Another structure of this formula, one from the Materials Project in space group Pnma, lies 62 meV per atom below the crystal."]}, "run_times": {"this_property": ["r²SCAN single point with band energies, 3 runs (9 atoms, 1,088 k-points, spin-polarised): from 17 s (bands at 72 k-points) to 68 s (bands at 320 k-points) on 16 vCPUs, summing to 1.8 min.", "BoltzTraP2, band interpolation and Boltzmann transport, 2 runs (9 atoms, 10 bands): 9 s (72 irreducible k-points) and 10 s (168 irreducible k-points) on 4 vCPUs (AMD EPYC).", "Together these used 30 vCPU-minutes."]}}